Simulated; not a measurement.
{"formula": "SrSiO3", "space_group": "P2_12_12_1", "property": "surface energy and band edges", "of": {"face": "(0 1 0)", "termination": "O, with O at 1.24 Å beneath it as cut"}, "method": {"name": "r²SCAN on a slab, with HSE06 for the band edges that are marked so", "program": "dft", "known_error": "In our tests on ten faces, ionisation energies were on average 0.4 eV off in HSE06 and 0.8 in r²SCAN, and up to 1.1 and 1.7 too low (MgO), and seven faces' affinities 0.3 and 0.4 eV off on average, and up to 0.9 and 1.2; the surface energy is untested."}, "notes": ["The band edges are the crystal's own, and leave out the face's states in the gap.", "The cut isn't flat, but goes round some atoms.", "The cut breaks 26.4 Sr–O (2.51 to 3.12 Å) bonds per nm², for the two new faces together.", "The slab is bare and stoichiometric. A learned potential (PET-OMat) chose its cut and starting positions, from which r²SCAN relaxed it, with its middle held. A reconstruction may have been missed.", "The remaining notes are on the crystal's structure and ground state.", "The gap in r²SCAN is typically 20 to 30% too narrow, by our tests."], "caution": "Some of these results are doubtful; see the notes after them.", "structure": {"cell": {"a": 4.415, "b": 5.367, "c": 11.998}, "sites": [["Sr", "4a", 0.2197, 0.1797, 0.3613], ["Si", "4a", 0.1724, 0.8109, 0.5759], ["O", "4a", 0.1947, 0.2812, 0.9521], ["O", "4a", 0.2342, 0.1035, 0.5886], ["O", "4a", 0.2519, 0.6266, 0.6761]], "relaxed_in": "r²SCAN", "starting_structure": "a calculated one from the Open Quantum Materials Database", "slab": {"atoms": 60, "thickness_A": 16.1, "surface_cell": {"a": 4.41, "b": 12.0, "gamma": 90.0}}}, "values": {"surface_energy_J_per_m2": 1.26, "ionisation_energy_eV": 8.04, "electron_affinity_eV": 2.6, "ionisation_energy_hse06_eV": 8.86, "electron_affinity_hse06_eV": 2.38, "gap_at_face_eV": 3.12, "filled_surface_states_above_valence_top_eV": 1.68, "empty_surface_states_below_conduction_bottom_eV": 0.64, "tensile_surface_stress_averaged_over_directions_N_per_m": -0.5, "outer_atoms_move_out_from_slab_middle_A": {"O": -0.44}}, "ground_state": {"method": "r²SCAN", "program": "dft", "energy_above_hull_meV_per_atom": 45, "magnetic_order": "none"}, "notes_on_the_results": {"notes": ["Relaxing moves O atoms by up to 1.0 Å, so the values are of a face that has rearranged, and may no longer end as it was cut.", "The remaining notes are on the crystal's structure and ground state.", "The crystal lies 45 meV per atom above another structure of this formula, a measured one (COD 2006166) in space group C2/c."]}, "run_times": {"this_property": ["The learned potential PET-OMat, first guess at the structure, which DFT may not use (20 atoms): 10 s on 4 vCPUs (AMD EPYC).", "The learned potential PET-OMat, screening and relaxations of candidate slabs, 3 runs (at most 128 atoms): from 2.5 min (1 face) to 12 min (13 faces) on 16 vCPUs (Intel Xeon), summing to 19 min.", "r²SCAN relaxation in a fixed cell, 5 runs (cell with vacuum): from 10 s (20 atoms, 12 k-points, 6 steps) to 54 s (60 atoms, 8 k-points, 7 steps) on 16 vCPUs, summing to 2.2 min.", "r²SCAN single point, 6 runs: from 18 s (20 atoms, 9 k-points, cell with vacuum) to 68 s (40 atoms, 6 k-points, cell with vacuum) on 4 vCPUs (Intel Xeon), summing to 3.2 min.", "r²SCAN single point, 4 runs (cell with vacuum): from 24 s (40 atoms, 20 k-points) to 36 s (60 atoms, 10 k-points) on 16 vCPUs (Intel Xeon), summing to 1.9 min.", "r²SCAN single point with band energies, 2 runs (cell with vacuum): 75 s (40 atoms, 20 k-points, bands at 33 k-points) and 99 s (60 atoms, 10 k-points, bands at 21 k-points) on 16 vCPUs (Intel Xeon).", "r²SCAN single point with band energies (20 atoms, 30 k-points, bands at 1 k-point): 20 s on 4 vCPUs (Intel Xeon).", "HSE06 single point with band energies (20 atoms, 30 k-points, bands at 2 k-points): 23 s on 16 vCPUs (Intel Xeon).", "HSE06 single point, 2 runs (cell with vacuum): 31 s (20 atoms, 9 k-points) and 69 s (40 atoms, 6 k-points) on 16 vCPUs (Intel Xeon).", "Together these used 7.6 vCPU-hours.", "These runs were for 3 cuts of its faces together."]}}